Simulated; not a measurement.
{"formula": "InIrO4", "space_group": "P2_1/c", "property": "surface energy and work function", "of": {"face": "(1 0 0)", "terminations": ["half a plane of O, with In at 0.92 Å beneath it as cut", "half a plane of O, with O at 1.09 Å and Ir at 1.80 Å beneath it as cut"]}, "method": {"name": "r²SCAN on a slab", "program": "dft", "known_error": "In our r²SCAN tests on four faces of Fe and Ni, work functions were 0.25 to 1.0 eV too low, and Fe's mean surface energy matched measurement; other magnets' are untested."}, "notes": ["Those differ slightly, which adds to the error of any difference between the runs, and can by itself fail a check.", "The slab was started in the crystal's magnetic order, and no other was tried at the face.", "The surface stress is rough: in our test on one face of a metal, it went from 0.8 to 1.9 N/m with the mesh and the thickness.", "The moments are sizes, for each element's outermost atoms, however deep those lie. Each is within a sphere whose radius is about 0.4 of its atom's shortest bond, so a change in that bond at the face changes the value by that alone.", "The cut leaves half of one plane on each side, and a face that ends in a whole plane can have very different values.", "The cut breaks 15.4 In–O (2.11 to 2.26 Å) and 3.9 Ir–O (1.95 Å) bonds per nm², for the two new faces together.", "The slab's two sides differ, so its energy and stress are their means, and any pair of numbers is in the order of the terminations.", "The slab is bare and stoichiometric. A learned potential (PET-OMat) chose its cut and starting positions, from which r²SCAN relaxed it, with its middle held. A reconstruction may have been missed, and no other thickness was tried.", "The values leave out spin–orbit coupling.", "The remaining notes are on the crystal's structure and ground state.", "Without a U, r²SCAN can turn an insulating oxide or halide with moments into a metal.", "The magnetic orders were compared without spin–orbit coupling, which is strong on Ir, and can change which is lowest.", "r²SCAN can give a metal moments that are too large, or that the real one lacks, and can choose the wrong order."], "caution": "The crystal's structure or ground state is in some doubt; see the notes after the results.", "structure": {"cell": {"a": 5.741, "b": 4.683, "c": 5.545, "beta": 108.92}, "sites": [["In", "2a", 0, 0, 0], ["Ir", "2d", 0.5, 0, 0.5], ["O", "4e", 0.1693, 0.1601, 0.3713], ["O", "4e", 0.3709, 0.7104, 0.6739]], "relaxed_in": "r²SCAN", "starting_structure": "a calculated one from the Open Quantum Materials Database", "slab": {"atoms": 48, "thickness_A": 10.9, "surface_cell": {"a": 5.55, "b": 9.37, "gamma": 90.0}}}, "values": {"mean_surface_energy_J_per_m2": 1.74, "work_function_eV": [5.13, 6.82], "mean_tensile_surface_stress_averaged_over_directions_N_per_m": 0.9, "outer_atoms_move_out_from_slab_middle_A": [{"O": 0.1}, {"O": -0.28}], "moment_within_spheres_of_topmost_atoms_μB": [{"Ir": 0.39}, {"Ir": {"least": 0.05, "greatest": 0.42}}], "their_moment_within_spheres_in_the_crystal_μB": [{"Ir": 0.58}, {"Ir": 0.58}]}, "ground_state": {"method": "r²SCAN", "program": "dft", "energy_above_hull_meV_per_atom": 24, "magnetic_order": "antiferromagnetic"}, "notes_on_the_results": {"notes": ["Another cut of this face gives 1.89 J/m², as the mean of its two sides.", "The remaining notes are on the crystal's structure and ground state.", "By the formula's charges, its Ir has four 5d electrons, and in an octahedron spin–orbit coupling usually leaves such an ion with no moment (J = 0). So the real crystal may well have no moments on Ir, and no order of them. In our tests K₂OsBr₆ and Ba₂YIrO₆ kept their moments even with the coupling, though both are really non-magnetic (Warzanowski et al., doi:10.1103/PhysRevB.108.125120, 2023; and Hammerath et al., arXiv:1707.06027, 2017)."]}, "run_times": {"this_property": ["The learned potential PET-OMat, first guess at the structure, which DFT may not use (24 atoms): 13 s on 4 vCPUs (AMD EPYC).", "The learned potential PET-OMat, screening and relaxations of candidate slabs, 4 runs: from 72 s (at most 96 atoms, 1 face) to 6.9 min (at most 96 atoms, 11 faces) on 16 vCPUs, summing to 14 min.", "r²SCAN relaxation in a fixed cell, 2 runs (spin-polarised, cell with vacuum): 6.2 min (48 atoms, 28 k-points, 8 steps) and 6.4 min (96 atoms, 20 k-points, 7 steps) on 16 vCPUs (AMD EPYC).", "r²SCAN relaxation in a fixed cell (48 atoms, 32 k-points, spin-polarised, cell with vacuum, 8 steps): 9 s on one H100 GPU.", "r²SCAN single point, 4 runs (spin-polarised): from 5 s (24 atoms, 780 k-points) to 10 s (96 atoms, 40 k-points, cell with vacuum) on one H100 GPU, summing to 28 s.", "r²SCAN single point, 2 runs (spin-polarised): 67 s (24 atoms, 720 k-points) and 80 s (48 atoms, 360 k-points) on 16 vCPUs (AMD EPYC).", "r²SCAN relaxation in a fixed cell, 2 runs (24 atoms, 56 k-points, spin-polarised, cell with vacuum): 13 min (4 steps) and 14 min (5 steps) on 16 vCPUs (AMD EPYC).", "r²SCAN single point (24 atoms, 120 k-points, spin-polarised, cell with vacuum): 14 min on 16 vCPUs (AMD EPYC).", "r²SCAN single point (48 atoms, 60 k-points, spin-polarised, cell with vacuum): 41 s on one H100 GPU.", "r²SCAN single point with band energies (48 atoms, 60 k-points, bands at 18 k-points, spin-polarised, cell with vacuum): 3.0 min on 16 vCPUs (AMD EPYC).", "Together these used 19 vCPU-hours and 77 s of an H100.", "These runs were for 4 cuts of its faces together."]}}